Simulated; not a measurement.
{"formula": "Ga4TeSe3", "space_group": "P6_3mc", "property": "phonon spectrum", "method": {"name": "harmonic phonons by finite displacements in r²SCAN+rVV10", "program": "The DFT code for the forces and phonopy 4.13 for the interpolation, with our own scripts for the force constants and sums", "known_error": "In our tests of r²SCAN on insulators without moments, the highest optical frequency at Γ, without any longitudinal shift, was typically 1.3% from the measured one (91 crystals) and the entropy at 298 K 1.2% (62), with nine in ten within about 6 and 4%, but one soft polar mode was 30% too low."}, "notes": ["The force constants are from frozen waves at 4 distinct wavevectors, on a superlattice that is at least 7 Å across.", "The LO–TO splitting is from Born charges and ε∞ found by perturbation theory with r²SCAN.", "The sums over the modes are given whether or not the crystal survives to each temperature, and leave out anharmonicity and thermal expansion.", "An instability between the calculated wavevectors could be missed, as could a weak one to a uniform strain.", "The Debye temperature is that of a Debye spectrum with the same mean frequency, and can lie far from the usual one, which rests on the sound waves.", "The dispersion's lines are in the reciprocal axes of the conventional cell, and run from Γ up to the wave that doubles the primitive cell. A point with * is interpolated, which is least sure for the lowest branches, and can make a real mode imaginary. At ζ = 0 the longitudinal modes have their shift for that direction. On a superlattice under 10 Å across, a low mode with * can be off by half or more, as one was in our test of HfVGe.", "The values leave out spin–orbit coupling.", "The remaining notes are on the crystal's structure and ground state.", "Without spin–orbit coupling, a narrow gap in r²SCAN+rVV10 of a compound of Sb, Te, Hg or Tl can be too wide as well as too narrow.", "With spin–orbit coupling a gap in r²SCAN+rVV10 is usually too narrow, so it needn't be nearer the real one than the gap without."], "caution": "Some of these results are doubtful; see the notes after them.", "values": {"has_imaginary_modes": null, "highest_frequency_cm-1": 303, "optical_frequencies_at_gamma_cm-1": [12, 12, 13, 13, 18, 18, 23, 25, 35, 52, 52, 52, 52, 58, 58, 58, 58, 117, 118, 129, 129, 194, 194, 194, 194, 198, 198, 198, 198, 202, 202, 202, 202, 205, 205, 205, 205, 226, 231, 233, 235, 301, 301, 303, 303], "frequencies_at_zone_boundary_cm-1": {"A": [7, 7, 7, 7, 13, 13, 17, 17, 17, 17, 32, 32, 52, 52, 52, 52, 58, 58, 58, 58, 118, 118, 129, 129, 194, 194, 194, 194, 198, 198, 198, 198, 202, 202, 202, 202, 205, 205, 205, 205, 231, 231, 235, 235, 301, 301, 303, 303], "M": [52, 52, 58, 58, 67, 67, 70, 71, 75, 75, 76, 76, 85, 85, 93, 93, 114, 114, 125, 125, 151, 151, 163, 163, 190, 190, 192, 192, 198, 199, 199, 200, 201, 201, 203, 203, 219, 219, 223, 224, 225, 226, 228, 229, 293, 293, 294, 294], "L": [52, 52, 58, 58, 67, 67, 70, 70, 75, 75, 76, 76, 85, 85, 93, 93, 114, 114, 125, 125, 151, 151, 163, 163, 190, 190, 192, 192, 198, 198, 199, 199, 201, 201, 203, 203, 219, 219, 224, 224, 225, 225, 229, 229, 293, 293, 294, 294]}, "dispersion_cm-1": {"(ζ, 0, 0)": {"ζ = 0": [0, 0, 0, 12, 12, 13, 13, 19, 19, 23, 25, 35, 52, 52, 52, 52, 58, 58, 58, 58, 117, 118, 129, 129, 194, 194, 194, 194, 198, 198, 198, 198, 202, 202, 202, 204, 205, 205, 205, 226, 231, 233, 235, 237, 301, 301, 303, 303], "ζ = 1/4*": [37, 38, 39, 39, 47, 48, 48, 48, 69, 69, 69, 70, 77, 77, 80, 81, 103, 104, 112, 112, 124, 124, 133, 133, 193, 194, 195, 195, 200, 200, 202, 202, 206, 206, 206, 207, 215, 215, 221, 222, 225, 227, 232, 234, 296, 296, 297, 297], "ζ = 1/2": [52, 52, 58, 58, 67, 67, 70, 71, 75, 75, 76, 76, 85, 85, 93, 93, 114, 114, 125, 125, 151, 151, 163, 163, 190, 190, 192, 192, 198, 199, 199, 200, 201, 201, 203, 203, 219, 219, 223, 224, 225, 226, 228, 229, 293, 293, 294, 294]}, "(ζ, ζ, 0)": {"ζ = 0": [0, 0, 0, 12, 12, 13, 13, 19, 19, 23, 25, 35, 52, 52, 52, 52, 58, 58, 58, 58, 117, 118, 129, 129, 194, 194, 194, 194, 198, 198, 198, 198, 202, 202, 202, 204, 205, 205, 205, 226, 231, 233, 235, 237, 301, 301, 303, 303], "ζ = 1/3*": [29, 29, 44, 44, 59, 59, 68, 68, 96, 96, 97, 97, 106, 106, 114, 114, 133, 133, 138, 138, 143, 143, 147, 147, 198, 198, 199, 199, 203, 203, 206, 206, 206, 206, 208, 208, 212, 212, 213, 213, 214, 214, 215, 215, 291, 291, 292, 292], "ζ = 1/2": [52, 52, 58, 58, 67, 67, 70, 71, 75, 75, 76, 76, 85, 85, 93, 93, 114, 114, 125, 125, 151, 151, 163, 163, 190, 190, 192, 192, 198, 199, 199, 200, 201, 201, 203, 203, 219, 219, 223, 224, 225, 226, 228, 229, 293, 293, 294, 294]}, "(0, 0, ζ)": {"ζ = 0": [0, 0, 0, 12, 12, 13, 13, 19, 19, 23, 25, 35, 52, 52, 52, 52, 58, 58, 58, 58, 117, 118, 129, 129, 194, 194, 194, 194, 198, 198, 198, 198, 202, 202, 202, 202, 205, 205, 205, 205, 231, 231, 235, 235, 301, 301, 303, 303], "ζ = 1/4*": [3, 3, 6, 10, 10, 15, 15, 18, 18, 18, 28, 34, 52, 52, 52, 52, 58, 58, 58, 58, 118, 118, 129, 129, 194, 194, 194, 194, 198, 198, 198, 198, 202, 202, 202, 202, 205, 205, 205, 205, 231, 231, 235, 235, 301, 301, 303, 303], "ζ = 1/2": [7, 7, 7, 7, 13, 13, 17, 17, 17, 17, 32, 32, 52, 52, 52, 52, 58, 58, 58, 58, 118, 118, 129, 129, 194, 194, 194, 194, 198, 198, 198, 198, 202, 202, 202, 202, 205, 205, 205, 205, 231, 231, 235, 235, 301, 301, 303, 303]}}, "density_of_states": {"bin_width_cm-1": 20, "percent_of_modes": [0, 3, 10, 11, 8, 6, 6, 4, 0, 10, 22, 9, 0, 0, 8, 0]}, "mean_frequency_cm-1": 154, "mean_frequency_by_element_cm-1": {"Ga": 170, "Te": 117, "Se": 147}, "debye_temperature_of_the_mean_frequency_K": 296, "widest_gap_cm-1": 54, "branch_groups": [{"branches": 24, "range_cm-1": [0, 163], "kinetic_energy_percent": {"Se": 42, "Ga": 40, "Te": 18}}, {"branches": 20, "range_cm-1": [190, 237], "kinetic_energy_percent": {"Ga": 54, "Se": 37}}, {"branches": 4, "range_cm-1": [291, 303], "kinetic_energy_percent": {"Ga": 88}}], "zero_point_energy_meV_per_atom": 28.7, "vibrational_free_energy_meV_per_atom": {"50 K": 28, "100 K": 23, "200 K": 0, "298 K": -33, "600 K": -178, "1000 K": -430}, "vibrational_entropy_J_per_K_mol_atoms": {"50 K": 5.5, "100 K": 14.2, "200 K": 27.9, "298 K": 37.0, "600 K": 54.0, "1000 K": 66.6}, "isochoric_heat_capacity_J_per_K_mol_atoms": {"50 K": 8.7, "100 K": 16.6, "200 K": 22.1, "298 K": 23.6, "600 K": 24.6, "1000 K": 24.8}, "isochoric_specific_heat_at_298_K_J_per_g_K": 0.293, "mean_on_site_force_constant_N_per_m": {"Ga": 146, "Te": 138, "Se": 120}, "rms_displacement_along_one_axis_at_298_K_Å": null, "rms_displacement_along_one_axis_at_0_K_Å": null, "rms_displacement_by_axis_at_298_K_Å": null}, "structure": {"cell": {"a": 3.839, "c": 32.535}, "sites": [["Ga", "2a", 0, 0, 0], ["Ga", "2a", 0, 0, 0.0748], ["Ga", "2b", "1/3", "2/3", 0.2433], ["Ga", "2b", "1/3", "2/3", 0.3178], ["Te", "2a", 0, 0, 0.3596], ["Se", "2a", 0, 0, 0.2088], ["Se", "2b", "1/3", "2/3", 0.4655], ["Se", "2b", "1/3", "2/3", 0.6091]], "relaxed_in": "r²SCAN+rVV10", "starting_structure": "a calculated one, made by putting other elements into a structure from the Materials Project or the Crystallography Open Database and relaxing it with the learned potential PET-OMat"}, "ground_state": {"method": "r²SCAN+rVV10", "program": "dft", "energy_above_hull_meV_per_atom": 25, "magnetic_order": "none"}, "notes_on_the_results": {"notes": ["The mode of 7 cm⁻¹ at A is within the calculation's noise of zero, and so might be imaginary.", "The optical frequencies at Γ are without the shift of the longitudinal modes, which takes none above the highest.", "The zone's boundary is listed only where a wave doubles the cell. The softest mode there has 43% of its kinetic energy on Ga, 36% on Se and 20% on Te, and moves the atoms mostly perpendicular to c.", "A mode at Γ or on the zone's boundary is too soft, beside the calculation's noise, to be sure of its frequency or that it's real, so the displacements are unsettled and may be far off, and the sums at 50 to 200 K are less sure than the rest."]}, "run_times": {"this_property": ["r²SCAN+rVV10 single point (16 atoms, 128 k-points): 41 s on 4 vCPUs (AMD EPYC).", "r²SCAN+rVV10 single point, 56 runs: from 20 s (16 atoms, 128 k-points) to 87 s (32 atoms, 64 k-points) on 16 vCPUs, summing to 46 min.", "r²SCAN DFPT permittivity and Born charges with their ground state (16 atoms, 64 k-points, 200-point k-mesh for the density and further k-points of its own for the field's response): 7.8 min on 4 vCPUs (Intel Xeon 6975P-C).", "phonopy, phonon spectrum and thermal properties from given force constants (16 atoms): 4 s on 4 vCPUs (Intel Xeon).", "phonopy, phonon density of states from given force constants (16 atoms): 2 s on 4 vCPUs (Intel Xeon).", "phonopy, phonon dispersion from given force constants (16 atoms): 1 s on 4 vCPUs (Intel Xeon).", "Together these used 13 vCPU-hours."]}}